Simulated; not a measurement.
{"defect": "interstitial O", "place": "9.1 Å from the electrode's outer plane at interface 1, in the amorphous HfO₂", "stack": "amorphous HfO₂ between Ti₃AlC(001) electrodes", "series": ["Interstitial O, in a stack of amorphous HfO₂ between Ti₃AlC(001) electrodes, by its depth", "Interstitials in the middle of the oxide, in a stack of amorphous HfO₂ between Ti₃AlC(001) electrodes, by the element", "Interstitial O in the middle of the oxide, for amorphous HfO₂ between electrodes, by the electrode"], "model": "The clean cell has 285 atoms and an area of 139 Å², with sides of 11.8 and 11.8 Å. It repeats the electrode and the oxide with no vacuum, so it's a shorted capacitor with two interfaces, whose outer planes of metal are 18.5 Å apart. The electrode is 5 atomic planes of cubic antiperovskite Ti₃AlC(001), ending in its planes of Ti and Al, as a stand-in for TiAlC. It has r²SCAN's lattice. The oxide has its exact formula, with no further oxygen for the electrode. So thin a glass lies partly in layers along the electrodes. The learned potential PET-MAD melted the oxide and cooled it over 19 ps to its bulk's density, with springs that kept the electrode whole and the layers from mixing. r²SCAN took the lowest of 3 such stacks, tried 14 local disturbances on it (none of the last round lowered it by over 0.06 eV), and relaxed its atoms and period. It is one model, and a real interface has many structures. A barrier comes from a straight line through the oxide's inner potentials, extended towards the metal, though in a glass they can bend. ", "method": "Plane-wave PAW DFT, with waves that fade out about a cutoff of 510 eV and end at 561, a shifted 2×2×1 k-mesh and 0.2 eV of Gaussian smearing, extrapolated to none. The meta-GGA r²SCAN and the screened hybrid HSE06 each relaxed all the atoms, and the meta-GGA LAK is a single point on r²SCAN's structures. Each functional's last run had a search for lower electronic states, and a free spin unless a note says otherwise. A hybrid gives the oxide the widest gap of these, and is the least suited to the metal. The learned potential PET-MAD relaxed 28 starts at this site. r²SCAN relaxed 3 of the resulting forms, and then the lowest with its ions moved as for a higher and a lower charge. HSE06 began from r²SCAN's lowest, from any near rival of another charge, and with those moves if a level lay near the Fermi level. Before r²SCAN's lowest form was chosen, another learned potential relaxed 64 distortions of the best so far, and r²SCAN relaxed 1 of the new forms that it gave. The lattice is the clean stack's. Every formation energy includes r²SCAN's step to a 4×4×1 mesh, which is +0.00 eV. The oxide's band edges are its bulk's in the same functional, lined up by the potential at its inner atoms. A glass's lie in the tails of its bands. The cell is neutral, so any charge on the defect comes from the electrodes, whose Fermi level sets it. Every value is for this cell's 7.2 × 10¹³ defects per cm², with no correction to a lone defect. Inside the oxide that density favours smaller charges, lowers a positive defect's levels and raises a negative one's. No value has vibrations or temperature.", "known_errors": "Against 10 measured barriers for electrons, in stacks with stoichiometric interfaces, HSE06 was 1.34 eV off on average (42% of their size), mostly too low. That failed our check, as it did no better between like cases than predicting no change. Against 8 measured barriers for electrons, in stacks with oxidised interfaces, HSE06 was 0.80 eV off on average (25% of their size), mostly too low. That failed our check, as it did no better between like cases than predicting no change. A defect's shift of the barrier had the measured sign in 9 of 9 cases in HSE06, as a median over sites, though 7 of those medians were under 0.1 eV. No formation energy or size of a shift was checked. Where this model's barriers differ from a real gate's, a defect inside the oxide can take another charge there, and its energy differs by about its charge times that. In r²SCAN, doubling the cell's area (at one k-point) lowered the formation energies of charged defects inside the oxide by 0.07 to 0.21 eV in HfO₂ (four cases, averaging 3.5% of their mean size) and by 0.4 to 0.5 eV in SiO₂ (three, 23%). It moved two in amorphous Al₂O₃ by −0.1 and +0.7 eV, the second of which had rebuilt the small cell's glass, and two at an interface by up to 0.06 eV. A harder search, from other random starts, agreed within 0.02 eV in 22 of 23 sampled cases, and lowered one O vacancy in a glass by 1.4 eV (23%). Both used only PET-MAD. Further starts from another learned potential lowered 5 of 50 cases by over 0.1 eV, by a median of 0.4 eV (19%) and up to 4.8, and the method says whether this case had those. No search annealed, so a lower form can still be missed, above all in a glass.", "notes": ["In HSE06 the bonding also changed over 5 Å from the defect (Hf130–O248), which is particular to this model, and the bands' shifts include that dipole.", "In r²SCAN the oxide's inner atoms hold a little charge at the Fermi level, in the tails of the electrode's states or in states of their own.", "By a continuum model that is good to about a factor of two, with a charge of −2 its periodic copies raise the formation energy by roughly 0.1 eV, against a lone defect's between the same electrodes.", "With a free spin HSE06 makes a false magnet of this electrode (0.10 μB on its average atom), so its values here have no spin.", "In LAK and r²SCAN the spins of far atoms differ from the clean stack's, which adds noise to that energy.", "Only places within 3 to 4 Å of one void were tried, and in a glass a search from 1 Å away has ended half an eV apart."], "conventions": "A formation energy exchanges atoms with O₂ molecules. Edges and peaks count from the Fermi level, and the near atoms' places from the defect, with z rising through the oxide from interface 1 to 2. The barrier runs from the Fermi level to the oxide's conduction edge, and HSE06's is for its own relaxed stack. The bands' shift fades towards a far electrode because the two are shorted. A peak is one in the density of Kohn–Sham states on the oxide's atoms near the defect, between −5 and +2.8 eV, and isn't a charge transition level. An orbital of both spins that lay wholly on those atoms would count as two states. The defect's charge state counts from the clean site, and is inferred from the count of electrons, the spin and the electrode's gain of Bader electrons, where those agree. Other charge states are given if they were found within 0.7 eV in r²SCAN, or 0.35 in HSE06. The electrode's gain is a tenth to four fifths of the charge, since the oxide's polarisation offsets part of it, and its outer layer can take part.", "formation_energy_eV": {"HSE06": -4.46, "LAK": -4.95, "r²SCAN": -4.82}, "inferred_charge_state": {"HSE06": "−2", "LAK": "−2", "r²SCAN": "−2"}, "electron_barrier_of_the_clean_interface_eV": {"HSE06": 1.23, "LAK": 0.94, "r²SCAN": 0.91}, "agreement_of_the_functionals": {"formation_energy": "the same sign in all, with a spread of 0.49 eV, or 10% of its mean size"}, "relaxed_structure": {"HSE06": {"bonds_angstrom": {"O286": {"Hf274": 1.95, "Hf212": 1.99}}, "new_bonds_between_host_atoms_angstrom": {"Hf130–O248": 2.36, "O136–Hf187": 2.57}, "broken_bonds_angstrom": {"O225–Hf274": 3.2}, "largest_move_of_a_host_atom_angstrom": {"within 5 Å": 0.69, "beyond": 0.28}, "near_atoms_angstrom": {"O286": [0.0, 0.0, 0.0], "Hf274": [-0.57, -1.51, 1.1], "Hf212": [1.18, 1.05, -1.21], "O127": [-0.54, 0.53, -2.44], "O258": [2.58, -0.18, -0.39], "O219": [-1.28, -0.17, 2.38], "O281": [1.21, -2.51, 0.09], "O226": [-2.66, -0.53, -0.63], "O283": [0.9, 2.66, 0.2], "Hf256": [-2.25, 1.4, -1.61], "O173": [0.83, -1.79, 2.56], "O243": [1.77, -0.53, -2.72], "Hf116": [-0.13, -1.39, -3.26], "O220": [-1.39, -3.27, 0.1], "O229": [2.35, 0.69, 2.59], "Hf158": [2.64, -2.0, -1.47], "O128": [-1.74, -2.2, -2.57]}}, "r²SCAN": {"bonds_angstrom": {"O286": {"Hf274": 1.96, "Hf212": 1.99}}, "new_bonds_between_host_atoms_angstrom": {"O136–Hf187": 2.54, "Hf150–O213": 2.61, "O226–Hf274": 2.73}, "broken_bonds_angstrom": {"O225–Hf274": 3.24}, "largest_move_of_a_host_atom_angstrom": {"within 5 Å": 0.7, "beyond": 0.22}}}, "other_minima_without_the_electronic_search": {"r²SCAN": [{"eV_higher": 0.8, "bonded_to": "three Hf"}, {"eV_higher": 5.55, "bonded_to": "two Hf and one O"}]}, "electrons": {"HSE06": {"oxide_edges_nearest_the_defect_in_the_clean_stack_eV": {"valence": -4.47, "conduction": 1.08}, "those_edges_as_the_layer_of_defects_shifts_them_eV": {"valence": -4.08, "conduction": 1.47}, "peaks_that_it_adds_in_that_gap": "none found", "bader_electrons_gained_by_the_electrode": -0.25, "bader_charges": {"O286": -1.3, "Hf274": 2.77, "Hf212": 2.76}, "their_changes_from_the_clean_stack": {"Hf274": 0.02, "Hf212": 0.01}, "shift_of_the_oxide's_bands_eV_by_distance_from_that_interface": {"4 Å": 0.16, "6 Å": 0.27, "9 Å": 0.37, "12 Å": 0.3, "15 Å": 0.14}}, "LAK": {"oxide_edges_nearest_the_defect_in_the_clean_stack_eV": {"valence": -3.8, "conduction": 0.79}, "those_edges_as_the_layer_of_defects_shifts_them_eV": {"valence": -3.42, "conduction": 1.16}, "peaks_that_it_adds_in_that_gap": "none found", "bader_electrons_gained_by_the_electrode": -0.28, "bader_charges": {"O286": -1.3, "Hf274": 2.77, "Hf212": 2.77}, "their_changes_from_the_clean_stack": {"Hf274": 0.03, "Hf212": 0.02}, "spin_on_the_near_atoms_muB": 0.0, "shift_of_the_oxide's_bands_eV_by_distance_from_that_interface": {"4 Å": 0.14, "6 Å": 0.25, "9 Å": 0.38, "12 Å": 0.3, "15 Å": 0.14}}, "r²SCAN": {"oxide_edges_nearest_the_defect_in_the_clean_stack_eV": {"valence": -3.68, "conduction": 0.76}, "those_edges_as_the_layer_of_defects_shifts_them_eV": {"valence": -3.32, "conduction": 1.12}, "peaks_that_it_adds_in_that_gap": "none found", "bader_electrons_gained_by_the_electrode": -0.24, "bader_charges": {"O286": -1.28, "Hf274": 2.73, "Hf212": 2.71}, "their_changes_from_the_clean_stack": {"Hf274": 0.03, "Hf212": 0.01}, "spin_on_the_near_atoms_muB": 0.0, "shift_of_the_oxide's_bands_eV_by_distance_from_that_interface": {"4 Å": 0.13, "6 Å": 0.24, "9 Å": 0.36, "12 Å": 0.28, "15 Å": 0.13}}}, "run_times": ["search of the defect's forms with the learned potential PET-MAD (286 atoms): 449 s on 16 vCPUs (AMD EPYC).", "relaxation with r²SCAN (285 atoms): 162 s on 16 vCPUs (AMD EPYC).", "single point with r²SCAN, 3 runs (285 to 286 atoms): 2,310 to 6,243 s each on 32 vCPUs (AMD EPYC, Intel Xeon).", "relaxation with r²SCAN, 6 runs (285 to 286 atoms): 1,094 to 4,042 s each on 32 vCPUs (AMD EPYC, AMD EPYC 9755, Intel Xeon).", "relaxation with r²SCAN (286 atoms): 88 s on one H100.", "relaxations with a learned potential, and not DFT (286 atoms): 15 s on one shared H100.", "single point with r²SCAN (285 atoms): 148 s on one H200.", "single point with r²SCAN (286 atoms): 121 s on one H100.", "single point with HSE06, 3 runs (285 atoms): 104 to 978 s each on one H200.", "relaxation with HSE06 (285 atoms): 56 s on one H200.", "relaxation with HSE06, 2 runs (285 to 286 atoms): 52 to 85 s each on one H100.", "single point with HSE06 (286 atoms): 121 s on one H100.", "single point with LAK (285 atoms): 3,416 s on 32 vCPUs (AMD EPYC).", "single point with LAK (286 atoms): 175 s on one H100."]}